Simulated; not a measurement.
{"formula": "K3Na3NiF8", "space_group": "R-3m", "property": "Bader charges", "method": {"name": "r²SCAN+U (U = 2.4 eV on Ni), with Bader's analysis of the density", "program": "our DFT code", "known_error": "In our tests on over 100 crystals, our DFT code's and VASP's mean charges of an element differed by 0.01 e in the median, and by about 0.3 e at most, in perchlorates, where our DFT code's match a calculation with all the electrons."}, "notes": ["A Bader charge is not an oxidation state: in a salt it's usually smaller, and in an alloy it also counts how the atoms share the space.", "Our own script averages the atoms' charges, and gives any maximum of the density on a bond between two like atoms of a non-metal or metalloid to those atoms.", "The remaining notes are on the crystal's structure and ground state.", "In our tests on five chlorides and bromides, the gap in r²SCAN with a U was up to 1.5 eV too narrow. We have tested no fluoride, whose gap may be several eV too narrow.", "r²SCAN+U can choose the wrong magnetic order, or give one to a crystal that really has none."], "caution": "The crystal's structure or ground state is in some doubt; see the notes after the results.", "values": {"mean_charges_e": {"K": 0.87, "Na": 0.9, "Ni": 1.46, "F": -0.85}, "mean_basin_volumes_Å3": {"K": 18.3, "Na": 8.4, "Ni": 9.0, "F": 16.3}}, "structure": {"cell": {"a": 6.708, "c": 17.841}, "sites": [["K", "9d", 0.5, 0, 0.5], ["Na", "9e", 0.5, 0, 0], ["Ni", "3a", 0, 0, 0], ["F", "6c", 0, 0, 0.2627], ["F", "18h", 0.1463, 0.8537, 0.0631]], "relaxed_in": "r²SCAN+U (U = 2.4 eV on Ni)", "starting_structure": "a calculated one from the Alexandria database"}, "ground_state": {"method": "r²SCAN+U", "program": "our DFT code", "energy_above_hull_meV_per_atom": 50, "magnetic_order": "ferromagnetic", "kind_of_order_is_decided_in_this_method": false}, "notes_on_the_results": {"notes": ["The basins leave out 5% of the cell, where the density is under 0.001 electrons per bohr³.", "The remaining notes are on the crystal's structure and ground state.", "The magnetic order is undecided, since the lowest states are too close to rank with confidence."]}, "run_times": {"this_property": ["Our DFT code, r²SCAN+U single point with Bader charges (15 atoms, 6×6×6 k-mesh, spin-polarised): 20 s on 16 vCPUs (Intel Xeon)."]}}